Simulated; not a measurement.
{"formula": "Ba2Sn3O8", "space_group": "C2/m", "property": "point defect", "of": {"defect": "interstitial Sn"}, "method": {"name": "r²SCAN supercell at one k-point, searched from several starting structures in PBEsol, relaxed in VASP, given its energies by single points in our DFT code, corrected for its size, and set against HSE06's band edges", "program": "VASP 6.6.1 for the supercells' structures, with our DFT code for their energies, our DFT code for the band edges and the permittivity, and pydefect 0.10.1 for the correction", "known_error": "This sort of defect wasn't checked systematically, but donors' levels deeper than 0.1 eV were 0.4 eV from measured ones on average, and anion vacancies' 0.6 eV; formation energies were 0.5 eV off for Schottky and Frenkel pairs, nearly all in halides, and a like calculation of neutral oxygen vacancies was 0.8 eV off. All those tests but the oxygen vacancies' had VASP's energies for the supercells, and not our DFT code's. The cells weren't relaxed again in our DFT code, which would usually change the energies only slightly."}, "notes": ["Charges from +4 to 0 were calculated, in a supercell of 65 atoms whose images lie 10.2 Å apart. There, at one mean-value k-point, away from Γ, VASP relaxed 20 defect structures with PBEsol, and then, with r²SCAN, the best at each charge that the defect held. A relaxation stops, often at its first step in the second functional, once it is predicted to gain under 4 meV more in the first or 8 meV in the second, and that gain is counted. One that runs out of steps may have up to 50 meV left. The size correction (after Kumagai and Oba) uses a static permittivity of 9.3 to 10.4 by axis.", "The remaining notes are on the crystal's structure and ground state.", "The gap in r²SCAN is typically 20 to 30% too narrow, by our tests."], "caution": "Some of these results are doubtful; see the notes after them.", "values": {"host_band_gap_eV": 3.87, "stable_charges": null, "transition_levels": [{"charges": "+4/+3", "above_valence_band_eV": null, "below_conduction_band_eV": null}], "formation_energy_with_fermi_level_at_valence_band_top_eV": {"+4": -7.54, "+3": null}, "formation_energy_with_fermi_level_in_mid_gap_eV": 0.19, "growth_for_these_energies": {"favours_the_defect": "most", "chemical_potentials_from_elements_at_0_K_eV": {"Sn": 0.0}, "in_equilibrium_with": ["the phases into which the crystal would decompose, in its place", "elemental Sn"]}, "opposite_growth": {"chemical_potentials_from_elements_at_0_K_eV": {"Sn": -3.41}, "in_equilibrium_with": ["the phases into which the crystal would decompose, in its place", "O₂ gas at 1000 K and 1 bar", "solid SnO₂ from the Materials Project"], "adds_to_formation_energy_eV": 3.41}, "unpaired_electrons": {"+4": 0, "+3": 1}}, "structure": {"cell": {"a": 12.628, "b": 6.49, "c": 5.475, "beta": 110.01}, "sites": [["Ba", "4i", 0.2822, 0, 0.832], ["Sn", "2a", 0, 0, 0], ["Sn", "4h", 0, 0.2594, 0.5], ["O", "4i", 0.0914, 0, 0.4031], ["O", "4i", 0.3966, 0, 0.5215], ["O", "8j", 0.0929, 0.2169, 0.8853]], "relaxed_in": "r²SCAN", "starting_structure": "a calculated one, made by putting other elements into a structure from the Materials Project or the Crystallography Open Database and relaxing it with the learned potential PET-OMat"}, "ground_state": {"method": "r²SCAN", "program": "our DFT code", "energy_above_hull_meV_per_atom": 46, "magnetic_order": "none"}, "notes_on_the_results": {"notes": ["Aligned by the mean electrostatic potential, HSE06's valence-band top lies 0.79 eV below r²SCAN's, and its conduction-band bottom 0.24 eV above r²SCAN's, whose gap is 2.83 eV with the supercell's settings. These values leave out spin–orbit coupling, which hardly changes the ground state's gap. Unless it is said below, a deep level stays put while those edges move, so its depth changes by that edge's shift.", "The formation energies and levels are from single points in our DFT code with r²SCAN, at the same k-point, on the structures that VASP relaxed: the perfect cell's and the defect's at charges of +4, +3, +2, +1 and 0, and also as the trapped electron distorts it. The elements' energies are our DFT code's too, as the chemical potentials are. The structures, the spins, the orbitals that decide which states count and the relaxation that follows a capture are VASP's. So are r²SCAN's own gap and band edges above.", "The charges' crossing (+4/+1) lies 2.74 eV above the valence-band top.", "At a charge of +1, with one unpaired electron and 63% of the atoms' spin on one Sn, it has 2 O at 2.13 to 2.24 Å. At a charge of +4, it has 6 O at 2.08 to 2.11 Å. At a charge of 0, it has 2 O at 2.09 to 2.21 Å, and 2 O atoms have moved 0.7 to 0.9 Å off their sites. At a charge of +3 the defect has the localised electron. 33% of its orbital is on one Sn, with 46% in all on six O nearby. The Sn's 6 bonds to O, of 2.08 to 2.11 Å, lengthen by 0.12 Å.", "These energies put the crystal 46 meV per atom above its competing phases of other formulas, so it is taken as level with them, which narrows the chemical potentials' range or fixes them.", "The following capture's numbers are only for information, and aren't settled, since the energy of one of its two charges isn't. At a charge of +3 the defect can capture a hole from the valence-band top, which frees 2.47 eV. The atoms then move, by 1.9 amu^½ Å in mass-weighted distance, and give 1.14 eV to phonons, so the emission peaks at 1.33 eV. Of that relaxation, 0.38 eV is the correction for the cell's size, mostly for the ions' polarisation beyond it. The motion and its forces are only those within the cell. By the forces that set off that motion, the phonons' mean energy is 59 meV, and so the Huang–Rhys factor is 19. That makes the band 0.61 eV wide at half its height in the cold, and 0.68 eV at 300 K. The two states' parabolas cross 0.39 eV up, which is the classical barrier to capture without light. Any error in HSE06's gap passes into these energies.", "No run was made at a negative charge, since the search stops where PBEsol shows no level of the defect's own for more electrons, so such a state isn't ruled out.", "At a charge of +3 the electron is loosely trapped. In our tests such ones came out up to 1.1 eV deeper than in HSE06, so that charge's energy and levels aren't settled. The closed shell at a charge of +2 came out unstable beside a stable open one, from whose structure it wasn't started. So a lower form or spin of it may have been missed, and its energy and levels aren't settled. Whether a charge more negative than +3 is stable isn't known, since that turns on an energy that this method can't give.", "These numbers aren't settled, and are only for information. The charges that came out stable are +4, +3, +1 and 0. With the Fermi level at the valence-band top, the formation energy came out at −5.07 eV at a charge of +3, −1.92 eV at +2, 0.67 eV at +1 and 4.47 eV at 0. A localised carrier's energy is from an orbital of the distorted cell without it, and moves with its band edge from r²SCAN to HSE06. Counted from the valence-band top, the runs put the level (+4/+3) at 2.47 eV, the level (+3/+1) at 2.87 eV and the level (+1/0) at 3.80 eV.", "O₂ is taken as no richer than at 1000 K and 1 bar, and all else is at 0 K. With the Fermi level less than 1.89 eV above the valence-band top its energy is below zero, so it would form until it had pushed the Fermi level back.", "The size correction reaches 3.9 eV, so the energy at a charge of +4 is less sure. Each charge's spin was chosen at a k-point that splits degenerate levels, and in PBEsol unless another came close there, so a higher one may be the true one. Only its likeliest places were calculated, so a lower one may have been missed. Only the nearest neighbours are listed, so longer bonds may be left out. HSE06 often makes so wide a gap too narrow, by a few tenths of an eV or, in the widest, by over 2 eV, so levels may lie further from one edge or both than is given, and one just inside the true gap may be missed. The edges' error also passes into the formation energies of charged states, and of those with a shallow or localised carrier."]}, "run_times": {"this_property": ["Our DFT code, r²SCAN single point, 8 runs: from 6 s (13 atoms, 48 k-points) to 53 s (66 atoms, 1 k-point, spin-polarised, charged cell) on 4 vCPUs, summing to 4.0 min.", "Our DFT code, HSE06 single point with band energies (13 atoms, 48 k-points, bands at 3 k-points): 82 s on 16 vCPUs (AMD EPYC).", "Our DFT code, r²SCAN single point with band energies, 2 runs (13 atoms, 100 k-points): 12 s (bands at 15 k-points) and 16 s (bands at 4 k-points) on 4 vCPUs.", "Our DFT code, r²SCAN DFPT Γ-point phonons, permittivity and Born charges with their ground state (13 atoms, 48 k-points, further k-points of its own for the field's response): 29 s on 16 vCPUs (AMD EPYC).", "pydefect, finite-size charge corrections, 24 runs: 2 to 4 s each on 4 vCPUs (AMD EPYC), summing to 56 s.", "Its runs, timed or not, include those on the perfect crystal, and any on an element, but not those behind its hull of competing phases."]}}